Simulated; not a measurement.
{"formula": "Mg6VO8", "space_group": "Fm-3m", "property": "surface energy and band edges", "of": {"face": "(1 0 0)", "terminations": ["O, with Mg4O2 at 0.15 Å beneath it as cut", "Mg2VO4, with O at 1.96 Å beneath it as cut"]}, "method": {"name": "r²SCAN+U (U = 1 eV on V) on a slab", "program": "dft"}, "notes": ["The cut breaks 17.1 Mg–O (2.10 to 2.11 Å) and 2.8 V–O (1.96 Å) bonds per nm², for the two new faces together.", "The slab's two sides differ, so its energy and stress are their means, and any pair of numbers is in the order of the terminations.", "In the slab's middle, the orbitals that have a U started from the crystal's own filling. Near its faces they went on from a thinner slab's, which had started from that too. The free atoms were slightly shaken. The outer ions' other fillings weren't searched, and one may lie lower.", "The slab is bare and stoichiometric. A learned potential (PET-OMat) chose its cut and starting positions, from which r²SCAN+U relaxed it, with its middle held.", "The remaining notes are on the crystal's structure and ground state.", "r²SCAN+U can choose the wrong magnetic order, or give one to a crystal that really has none.", "A U can give moments to a compound with one d electron that really has none, as it does the metal SrVO₃, and VO₂, whose ions really pair."], "caution": "Some of these results are doubtful; see the notes after them.", "structure": {"cell": {"a": 8.399}, "sites": [["Mg", "24d", 0, 0.25, 0.25], ["V", "4a", 0, 0, 0], ["O", "8c", 0.25, 0.25, 0.25], ["O", "24e", 0.2305, 0, 0]], "relaxed_in": "r²SCAN+U (U = 1 eV on V)", "starting_structure": "a calculated one from the Alexandria database", "slab": {"atoms": 75, "thickness_A": 21.1, "surface_cell": {"a": 5.93, "b": 5.93, "gamma": 90.0}}}, "values": {"mean_surface_energy_J_per_m2": null, "ionisation_energy_eV": null, "electron_affinity_eV": null}, "ground_state": {"method": "r²SCAN+U", "program": "dft", "energy_above_hull_meV_per_atom": 25, "magnetic_order": "ferromagnetic", "kind_of_order_is_decided_in_this_method": false}, "notes_on_the_results": {"notes": ["The slab, or the cell that it's set against, may not have kept the crystal's state of spins and orbitals. So its figures are unreliable, and none is given as a value.", "The remaining notes are on the crystal's structure and ground state.", "The magnetic order is undecided, since the lowest states are too close to rank with confidence.", "The gap depends on the order: in r²SCAN+U and on the same k-points, another state, with opposed spins and no net moment, has a gap that is 0.26 eV wider."], "on_the_method": {"known_error": "None applies, since it gives no value."}}, "run_times": {"this_property": ["The learned potential PET-OMat, first guess at the structure, which DFT may not use (15 atoms): 9 s on 4 vCPUs (AMD EPYC).", "The learned potential PET-OMat, screening and relaxations of candidate slabs (at most 96 atoms, 7 faces): 2.4 min on 16 vCPUs (Intel Xeon).", "r²SCAN+U single point, 3 runs (spin-polarised, cell with vacuum): from 60 s (45 atoms, 25 k-points) to 1.8 min (75 atoms, 25 k-points) on 16 vCPUs (AMD EPYC), summing to 4.2 min.", "r²SCAN+U single point, 2 runs (15 atoms, spin-polarised): 25 s (96 k-points) and 44 s (200 k-points) on 4 vCPUs (AMD EPYC).", "r²SCAN+U relaxation in a fixed cell, 4 runs (spin-polarised): from 29 s (15 atoms, 96 k-points, 6 steps) to 3.9 min (75 atoms, 16 k-points, cell with vacuum, 7 steps) on 16 vCPUs (AMD EPYC), summing to 7.3 min.", "r²SCAN+U single point with band energies (75 atoms, 25 k-points, bands at 38 k-points, spin-polarised, cell with vacuum): 4.1 min on 16 vCPUs (AMD EPYC).", "r²SCAN+U single point with band energies (15 atoms, 48 k-points, bands at 1 k-point, spin-polarised): 12 s on 4 vCPUs (AMD EPYC).", "HSE06 single point (15 atoms, 48 k-points, spin-polarised): 16 s on 16 vCPUs (AMD EPYC).", "Together these used 5.0 vCPU-hours."]}}